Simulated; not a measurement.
{"formula": "Ti3SiC2", "space_group": "P6_3/mmc", "property": "relaxed structure and ground state", "method": {"name": "r²SCAN", "program": "VASP 6.6.1", "in_general": "The crystal is relaxed with density functional theory in VASP, a plane-wave PAW code, using r²SCAN, a meta-GGA functional, with spin. DFT starts from a learned potential's guess (PET-MAD or PET-OMat) where that lies near the starting structure, and from the starting structure too where the guess goes far. A few collinear magnetic orders are tried wherever a moment survives, and the relaxation keeps the starting symmetry unless such an order lowers it. All this is at 0 K, for perfectly ordered crystals, without zero-point energy, spin–orbit coupling, a Hubbard U or long-range dispersion forces. VASP gives the energies, forces and stresses, and our own optimiser moves the atoms and the cell, with the stress corrected for the finite cutoff."}, "values": {"volume_Å3_per_atom": 12.01, "density_g_per_cm3": 4.51, "formation_energy_eV_per_atom": -0.928, "cohesive_energy_eV_per_atom": 6.58, "band_gap_eV": 0.0, "magnetic_order": "none"}, "structure": {"cell": {"a": 3.068, "c": 17.676}, "sites": [["Ti", "2a", 0, 0, 0], ["Ti", "4f", "1/3", "2/3", 0.135], ["Si", "2b", 0, 0, 0.25], ["C", "4f", "1/3", "2/3", 0.5725]], "relaxed_in": "r²SCAN", "starting_structure": "a measured one from the Crystallography Open Database", "before_relaxation": {"space_group": "P6_3/mmc", "cell": {"a": 3.058, "c": 17.623}, "sites": [["Ti", "2a", 0, 0, 0], ["Ti", "4f", "1/3", "2/3", 0.1355], ["Si", "2b", 0, 0, 0.25], ["C", "4f", "1/3", "2/3", 0.5722]]}}, "measured": ["Measured at an unlisted temperature: a = 3.058 Å and c = 17.623 Å (Kisi et al., Journal of Physics and Chemistry of Solids, 1998; COD 9009647). The relaxed volume is 1.0% larger. In the measured cell, the relaxed fractional coordinates put every atom within 0.01 Å of its measured place."], "notes_on_the_results": {"notes": ["Relaxed Ti₃SiC₂: space group P6_3/mmc, 12 atoms in the primitive cell, 12.01 Å³ per atom, 4.51 g/cm³", "Neighbours: Ti1 has 6 C at 2.19 Å and 12 Ti (6 at 2.97 and 6 at 3.07 Å) [TiC₆ octahedron]. Ti2 has 3 C at 2.09 Å, 3 Si at 2.70 Å and 9 Ti (3 at 2.97 and 6 at 3.07 Å). Si has 6 Ti at 2.70 Å. C has 6 Ti (3 at 2.09 and 3 at 2.19 Å) [CTi₆ octahedron, angles 88 to 95°]. The shortest Si–Si distance is 3.07 Å.", "Formation energy: −0.928 eV per atom, from ω-Ti (space group P6/mmm, lower in r²SCAN than its usual form), Si (space group Fd-3m) and graphite (space group P6_3/mmc).", "Magnetism: no moments. No lower state came from starting with parallel spins.", "Band gap (r²SCAN): none, so it is a metal. The density of states at the Fermi level, averaged over about 0.1 eV, is 0.32 per eV per atom."]}, "run_times": {"this_calculation": ["VASP, r²SCAN single point, 4 runs (12 atoms): from 1.9 min (36 k-points, spin-polarised, light settings) to 6.1 min (200 k-points, spin-polarised, light settings) on 4 vCPUs (AMD EPYC), summing to 15 min.", "The learned potential PET-OMat, finite-difference Hessian to precondition DFT's relaxation, 2 runs (12 atoms): 6 to 13 s each on 4 vCPUs.", "VASP, r²SCAN relaxation, 2 runs (12 atoms): 4.1 min (507 k-points, 2 steps) and 4.2 min (200 k-points, 3 steps) on 16 vCPUs.", "VASP, r²SCAN single point with band energies (12 atoms, 507 k-points, bands at 90 k-points): 3.7 min on 16 vCPUs (AMD EPYC).", "Together these used 4.3 vCPU-hours."]}}